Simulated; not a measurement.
{"formula": "LiBa2ReN4", "space_group": "P2_1/m", "property": "point defect", "of": {"defect": "K on Ba's site", "site": ["Ba", "2e", 0.6912, 0.25, 0.4217]}, "method": {"name": "r²SCAN supercell at one k-point, searched from several starting structures in PBEsol, relaxed in VASP, given its energies by single points in our DFT code, corrected for its size, and set against HSE06's band edges", "program": "VASP 6.6.1 for the supercells' structures, with our DFT code for their energies, our DFT code for the band edges and the permittivity, and pydefect 0.10.1 for the correction", "known_error": "Twenty-four acceptors' levels were 0.26 eV from measured ones on average, and mostly too deep, and localised holes were up to 0.8 eV too deep; formation energies were 0.5 eV off for Schottky and Frenkel pairs, nearly all in halides, and a like calculation of neutral oxygen vacancies was 0.8 eV off. All those tests but the oxygen vacancies' had VASP's energies for the supercells, and not our DFT code's. The cells weren't relaxed again in our DFT code, which would usually change the energies only slightly."}, "notes": ["The remaining notes are on the crystal's structure and ground state.", "The gap in r²SCAN is typically 20 to 30% too narrow, by our tests."], "caution": "Some of these results are doubtful; see the notes after them.", "values": {"host_band_gap_eV": 2.82, "stable_charges": [0, -1], "further_charges_may_be_stable": true, "transition_levels": [{"charges": "0/-1", "above_valence_band_eV": 0.69, "below_conduction_band_eV": 2.13, "kind": "hole localised at the defect"}], "formation_energy_with_fermi_level_at_valence_band_top_eV": {"0": 1.64, "-1": 2.33}, "formation_energy_with_fermi_level_in_mid_gap_eV": 0.91, "growth_for_these_energies": {"favours_the_defect": "most", "chemical_potentials_from_elements_at_0_K_eV": {"K": -0.07, "Ba": -1.58}, "in_equilibrium_with": ["N₂ gas at 1000 K and 1 bar", "elemental Re", "solid Li₅ReN₄ from the Materials Project", "solid K₃ReN₃ from Alexandria"]}, "unpaired_electrons": {"0": 1, "-1": 0}}, "structure": {"cell": {"a": 6.54, "b": 6.002, "c": 7.485, "beta": 109.71}, "sites": [["Li", "2e", 0.15, 0.25, 0.3644], ["Ba", "2e", 0.6912, 0.25, 0.4217], ["Ba", "2e", 0.7647, 0.25, 0.946], ["Re", "2e", 0.2073, 0.25, 0.7861], ["N", "2e", 0.3727, 0.25, 0.0337], ["N", "2e", 0.3793, 0.25, 0.6343], ["N", "4f", 0.032, 0.0077, 0.7347]], "relaxed_in": "r²SCAN", "starting_structure": "a calculated one from the Materials Project"}, "ground_state": {"method": "r²SCAN", "program": "our DFT code", "energy_above_hull_meV_per_atom": 0, "magnetic_order": "none"}, "notes_on_the_results": {"notes": ["Charges from +1 to −1 were calculated, in a supercell of 64 atoms whose images lie 10.1 Å apart. There, at one mean-value k-point, away from Γ, VASP relaxed ten defect structures with PBEsol, and then, with r²SCAN, the best at each charge that the defect held. A relaxation stops, often at its first step in the second functional, once it is predicted to gain under 4 meV more in the first or 8 meV in the second, and that gain is counted. One that runs out of steps may have up to 50 meV left. The size correction (after Kumagai and Oba) uses a static permittivity of 12.5 to 14.1 by axis. Of two sites it is on the one that is lowest at a charge of −1, by 0.29 eV in PBEsol. Its other charges were started only there, and on another site its levels may differ.", "Aligned by the mean electrostatic potential, HSE06's valence-band top lies 0.46 eV below r²SCAN's, and its conduction-band bottom 0.23 eV above r²SCAN's, whose gap is 2.13 eV with the supercell's settings. These values leave out spin–orbit coupling, which hardly changes the ground state's gap. Unless it is said below, a deep level stays put while those edges move, so its depth changes by that edge's shift.", "The formation energies and levels are from single points in our DFT code with r²SCAN, at the same k-point, on the structures that VASP relaxed: the perfect cell's and the defect's at charges of +1, 0 and −1, and also as the trapped hole distorts it. The elements' energies are our DFT code's too, as the chemical potentials are. The structures, the spins, the orbitals that decide which states count and the relaxation that follows a capture are VASP's. So are r²SCAN's own gap and band edges above, and the energy by which the perfect crystal traps a carrier, which therefore compares only roughly with the energies here.", "At the level (0/−1) the hole is localised on and around one N (one with 4 Ba and 1 Re neighbours). Its energy is taken from the orbital that it empties, in the distorted cell with that orbital filled, since r²SCAN would spread it out, and moves with the valence-band top from r²SCAN to HSE06. In our tests holes that spread this far over their neighbours came out 0.2 to 0.3 eV too deep in a cell of the usual size. It isn't known whether the defect can turn positive, since no starting structure put a second hole into the first one's distortion.", "At a charge of −1, it has 8 N at 2.98 to 3.12 Å, 4 Li at 3.09 to 3.37 Å and 3 Re at 3.57 to 3.62 Å, where Ba had 8 N at 2.91 to 3.04 Å, 4 Li at 3.17 to 3.42 Å and 3 Re at 3.55 Å. At a charge of 0 the defect has the localised hole. 35% of its orbital is on one N, with 32% in all on two more N nearby. The first N's bond to Re, of 1.82 Å, lengthens by 0.01 Å, and its 4 bonds to Ba, of 2.85 to 3.21 Å, lengthen by between 0.00 and 0.12 Å.", "The following capture's numbers are only for information, and aren't settled, since the carrier is loosely trapped, and in GaN such a one's emission came out 0.8 eV too low. At a charge of 0 the defect can capture an electron from the conduction-band bottom, which frees 2.13 eV. The atoms then move, by 2.4 amu^½ Å in mass-weighted distance, and give 0.45 eV to phonons, so the emission peaks at 1.69 eV. Of that relaxation, 0.24 eV is the correction for the cell's size, mostly for the ions' polarisation beyond it. The motion and its forces are only those within the cell. By the forces that set off that motion, the phonons' mean energy is 47 meV, and so the Huang–Rhys factor is 9.5. That makes the band 0.34 eV wide at half its height in the cold, and 0.40 eV at 300 K. The two states' parabolas cross 1.6 eV up, which is the classical barrier to capture without light. Any error in HSE06's gap passes into these energies.", "By this method a hole also traps itself in the perfect crystal, by perhaps 0.25 eV, so no more than the rest of its depth binds it to the defect.", "With the Fermi level at the valence-band top, the formation energy is 3.21 eV at a charge of +1. By these runs that charge is never stable, and in a larger cell the defect may not keep it.", "N₂ is taken as no richer than at 1000 K and 1 bar, and all else is at 0 K. With the Fermi level less than 0.50 eV below the conduction-band bottom its energy is below zero, so it would form until it had pushed the Fermi level back.", "Only the nearest neighbours are listed, so longer bonds may be left out. HSE06 often makes so wide a gap too narrow, by a few tenths of an eV or, in the widest, by over 2 eV, so levels may lie further from one edge or both than is given, and one just inside the true gap may be missed. The edges' error also passes into the formation energies of charged states, and of those with a shallow or localised carrier."]}, "run_times": {"this_property": ["Our DFT code, r²SCAN single point (16 atoms, 36 k-points): 10 s on 4 vCPUs (AMD EPYC).", "Our DFT code, HSE06 single point with band energies (16 atoms, 36 k-points, bands at 2 k-points): 1.7 min on 16 vCPUs (AMD EPYC).", "Our DFT code, r²SCAN single point with band energies (16 atoms, 80 k-points, bands at 4 k-points): 13 s on 4 vCPUs (AMD EPYC).", "Our DFT code, r²SCAN DFPT Γ-point phonons, permittivity and Born charges with their ground state (16 atoms, 60 k-points, further k-points of its own for the field's response): 42 s on 16 vCPUs (AMD EPYC).", "pydefect, finite-size charge corrections, 18 runs: 2 to 6 s each on 4 vCPUs (Intel Xeon), summing to 41 s.", "Our DFT code, r²SCAN single point, 5 runs (64 atoms, 1 k-point): from 18 s (charged cell) to 55 s on 4 vCPUs (Intel Xeon), summing to 2.5 min.", "Our DFT code, r²SCAN single point with band energies (16 atoms, 80 k-points, bands at 14 k-points): 26 s on 4 vCPUs (Intel Xeon).", "Its runs, timed or not, include those on the perfect crystal, and any on an element, but not those behind its hull of competing phases."]}}